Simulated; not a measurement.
{"formula": "Ba3Ca2Sb3", "space_group": "P6_3/mcm", "property": "Mössbauer parameters", "of": {"nucleus": "121Sb"}, "method": {"name": "r²SCAN+rVV10", "program": "dft", "known_error": "In our tests its isomer shifts missed 16 measured ones by 0.5 mm/s on average, and its quadrupole couplings missed 83 measured ones of various elements, three of them Sb's, by 10% in the median."}, "notes": ["The parameters are for atoms at rest. Velocities are for the γ ray of 37.13 keV. The coupling is eQVzz, for the ground level's tabulated quadrupole moment Q of −543 mb (Stone, IAEA, INDC(NDS)-0833, 2021).", "The hyperfine field rests on the calculated magnetic order, leaves out its orbital and dipolar parts, and isn't given as a value. At Sb in Pd₂MnSb it was 15% too large (Phys. Rev. C 13, OSTI 7362589).", "The isomer shift is against InSb, from the density at the nucleus by a straight line that is fitted to the measured shifts of 16 sites. In our tests that line put InSb itself at +0.47 mm/s, and not at zero. How well it ranks similar crystals hasn't been tested.", "Spin–orbit coupling is left out, which can move the gradients at and beside Sb. In our tests it moved some heavy elements' by next to nothing, and Bi's in Bi₂Se₃ by over half.", "The gradients are those of the magnetic state, whose order, uneven filling of the orbitals or slight distortion can give a site a gradient or an asymmetry that the structure's symmetry forbids.", "The remaining notes are on the crystal's structure and ground state.", "r²SCAN+rVV10 can choose the wrong magnetic order, or give one to a crystal that really has none."], "caution": "The crystal's structure or ground state is in some doubt; see the notes after the results.", "values": {"sites": {"Sb": {"isomer_shift_mm_per_s": 1.06, "quadrupole_coupling_mm_per_s": 5.71, "Vzz_1e21_V_per_m2": -13.0, "asymmetry": 0.45, "Vzz_axis": "at right angles to c (towards a neighbouring Ba)", "contact_hyperfine_field_T": null}}}, "structure": {"cell": {"a": 9.721, "c": 7.27}, "sites": [["Ba", "6g", 0.2544, 0, 0.25], ["Ca", "4d", "1/3", "2/3", 0], ["Sb", "6g", 0.6041, 0, 0.25]], "relaxed_in": "r²SCAN+rVV10", "starting_structure": "a calculated one from the Alexandria database"}, "ground_state": {"method": "r²SCAN+rVV10", "program": "dft", "energy_above_hull_meV_per_atom": 65, "magnetic_order": "ferromagnetic", "kind_of_order_is_decided_in_this_method": false}, "notes_on_the_results": {"notes": ["At Sb the calculation gives a contact hyperfine field of +0.7 T, counted as positive along the crystal's net spin moment.", "By Löwdin's projections, Sb's valence shell holds 1.55 s and 4.03 p electrons, of which the p orbital along the axis of Vzz holds 1.36 electrons, and the two across it 1.34 each on average. These counts move charge from anions to cations, so they compare only between sites with like neighbours, and to about 0.03 electron. In our tests an imbalance of under 0.2 electron followed the gradient poorly. In a few test crystals an s electron was worth about −19 mm/s of shift, and a p electron +1.", "The remaining notes are on the crystal's structure and ground state.", "The magnetic order is undecided, since a rougher run with opposed spins, which are slight within the atomic spheres, ended near or below parallel spins and wasn't followed up. DFT often gives a metal weak moments that the real one lacks, so this one's may not be real.", "In r²SCAN+rVV10, a gap as narrow as this crystal's is often half the real one, or less."]}, "run_times": {"this_property": ["r²SCAN+rVV10 single point with electric field gradients, 2 runs (16 atoms, spin-polarised): 23 s (175 k-points) and 73 s (441 k-points) on 16 vCPUs.", "r²SCAN+rVV10 single point (16 atoms, 175 k-points, spin-polarised): 67 s on 16 vCPUs (Intel Xeon).", "Together these used 43 vCPU-minutes."]}}